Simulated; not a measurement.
{"formula": "Ba5Pu2O12", "space_group": "P-1", "property": "relaxed structure and formation energy", "method": {"name": "r²SCAN", "program": "dft", "known_error": "On compounds of Pa to Cm in our tests, with or without rVV10, it missed over 50 measured formation enthalpies by 0.07 to 0.08 eV per atom and 147 volumes by 2.2% on average."}, "notes": ["A learned potential took the relaxation's first steps, and DFT finished it. No distortion of lower symmetry was looked for, except any that an order of spins or orbitals brings, so the crystal may be unstable against one.", "The values with spin–orbit coupling rest on a further run, with no atom moved and the spins started along c. All the others leave it out. With Pa to Cm we haven't tested the coupling's effect on the formation energy against measurement, and it can differ much between functionals and between programs.", "The hull is built from a list of measured and predicted phases of these elements, in the same method. Most of those were relaxed by a learned potential and then loosely by DFT, which in a few left the potential's cell as it was.", "In our tests the cohesive energies of Th to Cm missed by up to 1 eV per atom.", "The density takes Pu's mass number as 244.", "A label such as Ba1 counts that element's sites, in the structure's order.", "The formation energy is relative to bcc Ba, distorted δ-Pu (not its usual form, antiferromagnetic in r²SCAN, unlike the real metal) and O₂ molecules.", "Our list of phases has no other structure of this formula, so none was compared.", "A partly filled 5f shell has several states in r²SCAN, and a calculation can end in one that is up to 0.1 eV per atom above the lowest, with another gap and another ranking of the magnetic orders.", "The moments on plutonium are the spins alone, without the orbital moment, which opposes the spin and is usually as large or larger. The real moments on plutonium, and their order, may be quite different, or they may vanish.", "Plutonium has no stable isotope, so this crystal is radioactive.", "With spin–orbit coupling a gap in r²SCAN is usually too narrow, so it needn't be nearer the real one than the gap without.", "r²SCAN can choose the wrong magnetic order, or give one to a crystal that really has none."], "caution": "Some of these results are doubtful; see the notes after them.", "structure": {"cell": {"a": 6.019, "b": 6.836, "c": 9.145, "alpha": 95.49, "beta": 91.75, "gamma": 103.31}, "sites": [["Ba", "1a", 0, 0, 0], ["Ba", "2i", 0.2202, 0.2286, 0.4935], ["Ba", "2i", 0.3237, 0.6805, 0.2138], ["Pu", "2i", 0.3131, 0.7795, 0.7281], ["O", "2i", 0.0075, 0.3771, 0.2953], ["O", "2i", 0.2216, 0.0527, 0.7601], ["O", "2i", 0.2913, 0.7494, 0.9407], ["O", "2i", 0.2996, 0.8137, 0.5145], ["O", "2i", 0.3594, 0.0696, 0.2424], ["O", "2i", 0.433, 0.5282, 0.6753]], "relaxed_in": "r²SCAN", "before_relaxation": {"source": "a calculated one from the Alexandria database", "space_group": "P-1", "cell": {"a": 6.149, "b": 6.916, "c": 9.223, "alpha": 94.85, "beta": 91.56, "gamma": 103.62}, "sites": [["Ba", "1a", 0, 0, 0], ["Ba", "2i", 0.2272, 0.2262, 0.4898], ["Ba", "2i", 0.3296, 0.684, 0.215], ["Pu", "2i", 0.3059, 0.7759, 0.7286], ["O", "2i", 0.0127, 0.378, 0.2958], ["O", "2i", 0.218, 0.0483, 0.7577], ["O", "2i", 0.2768, 0.745, 0.9417], ["O", "2i", 0.3003, 0.8128, 0.5145], ["O", "2i", 0.369, 0.0743, 0.2396], ["O", "2i", 0.4228, 0.5253, 0.6781]]}}, "values": {"formation_energy_eV_per_atom": -2.829, "energy_above_hull_meV_per_atom": 61, "cohesive_energy_eV_per_atom": 5.5, "band_gap_eV": 2.21, "gap_is_direct": false, "least_direct_gap_eV": 2.25, "density_g_per_cm3": 6.24, "volume_Å3_per_atom": 19.15, "magnetic_order": "antiferromagnetic", "kind_of_order_is_decided_in_this_method": false, "net_moment_μB_per_formula_unit": 0.0, "formation_energy_with_spin_orbit_eV_per_atom": -2.898, "band_gap_with_spin_orbit_eV": 1.7, "dimensions_of_bonding": 3, "is_polar": false, "nearest_neighbours_Å": {"Pu–O": 1.97, "Ba–O": 2.52}, "neighbours": {"Ba1": "6 O (2 at 2.61, 2 at 2.75 and 2 at 2.98 Å) [2 more O at 3.54 Å]", "Ba2": "8 O at 2.57 to 3.07 Å [1 more O at 3.54 Å]", "Ba3": "6 O at 2.52 to 2.91 Å", "Pu": "6 O at 1.97 to 2.06 Å [PuO₆ octahedron, angles 86 to 96°]", "O1 and O3": "1 Pu at 1.97 to 1.98 Å and 2 Ba at 2.60 to 2.75 Å", "O2 and O5": "1 Pu at 2.00 to 2.06 Å and 3 Ba at 2.61 to 2.98 Å", "O4": "1 Pu at 1.99 Å and 4 Ba at 2.83 to 3.07 Å", "O6": "1 Pu at 2.03 Å and 3 Ba (1 at 2.52, 1 at 2.57 and 1 at 2.93 Å)"}, "shortest_distances_of_other_pairs_Å": {"Ba–Pu": 3.52, "Ba–Ba": 3.62}, "lowest_mixture_of_other_formulas": [{"formula": "Ba2PuO5", "space_group": "C2/c", "share_of_atoms": 0.842, "formation_energy_eV_per_atom": -3.04, "structure_is_from": "Alexandria"}, {"formula": "BaO2", "space_group": "I4/mmm", "share_of_atoms": 0.158, "formation_energy_eV_per_atom": -2.087, "structure_is_from": "the Materials Project"}], "energy_above_that_mixture_meV_per_atom": 61}, "notes_on_the_results": {"notes": ["The lowest orders that were compared lie within 1 meV per magnetic atom of each other, so in this method the crystal would order only below about 10 K, if at all, unless other pairs of spins couple more strongly.", "Through its 6 O, Ba1 shares edges with 2 Ba and 2 Pu, and corners with 6 Ba (Ba–O–Ba 111 to 142°) and 2 Pu. Through its 8 O, Ba2 shares faces with 1 Ba and 1 Pu, edges with 5 Ba and 2 Pu, and corners with 5 Ba and 1 Pu. Through its 6 O, Ba3 shares a face with 1 Ba, edges with 3 Ba and 1 Pu, and corners with 2 Ba (Ba–O–Ba 96 to 118°) and 4 Pu. Through its 6 O, Pu shares a face with 1 Ba, edges with 4 Ba, and corners with 6 Ba.", "The magnetic order is undecided, since the lowest states are too close to rank with confidence.", "The gap depends on the order: in r²SCAN and on the same k-points, another state, with a net moment of 2.0 μB per formula unit, has a gap that is 0.07 eV narrower.", "The band gap is indirect, from the zone-boundary point k = (0, 0.5, 0) to the zone-boundary point k = (0.5, −0.5, 0.5). The least direct gap lies at the zone-boundary point k = (0.5, −0.5, 0). r²SCAN puts the filled 5f levels of plutonium too high and the empty ones too low, so the real gap may be much wider than r²SCAN's, as it was by 1.5 to 2 eV in our tests of three dioxides. Here k is in the reciprocal axes of the conventional cell."]}, "run_times": {"relaxation_and_ground_state": ["The learned potential PET-OMat, first guess at the structure, which DFT may not use (19 atoms): 9 s on 4 vCPUs (Intel Xeon).", "r²SCAN single point, 38 runs (spin-polarised): from 5 s (19 atoms, 24 k-points, light settings) to 2.2 min (38 atoms, 12 k-points, light settings) on 16 vCPUs, summing to 24 min.", "r²SCAN single point, 3 runs (19 atoms, 18 k-points, light settings): from 26 s to 94 s (spin-polarised) on 4 vCPUs (Intel Xeon), summing to 2.8 min.", "r²SCAN relaxation (19 atoms, 30 k-points, spin-polarised, 11 steps): 2.9 min on 16 vCPUs (Intel Xeon).", "r²SCAN single point with band energies, 3 runs (19 atoms, spin-polarised): from 60 s (18 k-points, bands at 13 k-points) to 4.1 min (120 k-points, bands at 74 k-points) on 16 vCPUs, summing to 6.4 min.", "r²SCAN+SOC single point with band energies, 2 runs (19 atoms, 18 k-points): 3.8 min (bands at 13 k-points) and 67 min (with a search for the band edges over many further k-points) on 16 vCPUs (Intel Xeon).", "Together these used 28 vCPU-hours."]}}